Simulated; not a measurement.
{"formula": "Pt5Se4", "space_group": "P2_1/c", "property": "relaxed structure and ground state", "method": {"name": "vdW-DF-cx", "program": "VASP 6.6.1", "in_general": "The crystal is relaxed with density functional theory in VASP, a plane-wave PAW code, using vdW-DF-cx, a nonlocal van der Waals functional, with spin. DFT starts from a learned potential's guess (PET-MAD or PET-OMat) where that lies near the starting structure, and from the starting structure too where the guess goes far. A few collinear magnetic orders are tried wherever a moment survives, and the relaxation keeps the starting symmetry unless such an order lowers it. All this is at 0 K, for perfectly ordered crystals, without zero-point energy, spin–orbit coupling or a Hubbard U. VASP gives the energies, forces and stresses, and our own optimiser moves the atoms and the cell, with the stress corrected for the finite cutoff."}, "structure": {"cell": {"a": 6.583, "b": 4.644, "c": 11.163, "beta": 101.25}, "sites": [["Pt", "2a", 0, 0, 0], ["Pt", "4e", 0.2223, 0.1637, 0.6724], ["Pt", "4e", 0.3317, 0.6664, 0.0023], ["Se", "4e", 0.0895, 0.1361, 0.3608], ["Se", "4e", 0.4846, 0.5363, 0.3551]], "relaxed_in": "vdW-DF-cx", "starting_structure": "a measured one from the Crystallography Open Database", "before_relaxation": {"space_group": "P2_1/c", "cell": {"a": 6.577, "b": 4.61, "c": 11.122, "beta": 101.59}, "sites": [["Pt", "2a", 0, 0, 0], ["Pt", "4e", 0.223, 0.163, 0.674], ["Pt", "4e", 0.331, 0.67, 0.003], ["Se", "4e", 0.089, 0.132, 0.364], ["Se", "4e", 0.491, 0.532, 0.359]]}}, "values": {"volume_Å3_per_atom": 18.6, "density_g_per_cm3": 12.81, "formation_energy_eV_per_atom": -0.28, "band_gap_eV": 0.0, "magnetic_order": "none"}, "measured": ["Measured at an unlisted temperature: a = 6.577 Å, b = 4.610 Å, c = 11.122 Å and β = 101.59° (Matković and Schubert, Journal of the Less Common Metals, 1977; COD 9012387). The relaxed volume is 1.3% larger. In the measured cell, the relaxed fractional coordinates put every atom within 0.06 Å of its measured place."], "notes_on_the_results": {"notes": ["Relaxed Pt₅Se₄: space group P2_1/c, 18 atoms in the primitive cell, 18.60 Å³ per atom, 12.81 g/cm³", "Neighbours: Pt1 has 2 Se at 2.44 Å and 4 Pt (2 at 2.67 and 2 at 2.68 Å). Pt2 has 4 Se (2 at 2.45, 1 at 2.57 and 1 at 2.60 Å) and 2 Pt at 2.65 and 2.68 Å [PtSe₄, with angles of 77 to 164°; 1 more Se at 3.42 Å]. Pt3 has 3 Se (1 at 2.46, 1 at 2.49 and 1 at 2.50 Å) and 3 Pt (1 at 2.65, 1 at 2.67 and 1 at 2.71 Å). Se1 has 4 Pt at 2.44 to 2.60 Å. Se2 has 4 Pt at 2.45 to 2.57 Å.", "Formation energy: −0.280 eV per atom, from fcc Pt (space group Fm-3m) and trigonal Se (space group P3_121).", "Magnetism: no moments. No lower state came from starting with parallel spins.", "Band gap (vdW-DF-cx): none, so it is a metal. The density of states at the Fermi level, averaged over about 0.1 eV, is 0.32 per eV per atom."]}, "run_times": {"this_calculation": ["VASP, vdW-DF-cx single point, 4 runs (18 atoms): from 57 s (18 k-points, spin-polarised, light settings) to 3.4 min (72 k-points, spin-polarised, light settings) on 32 vCPUs, summing to 8.9 min.", "The learned potential PET-OMat, finite-difference Hessian to precondition DFT's relaxation, 2 runs (18 atoms): 9 s each on 4 vCPUs (AMD EPYC).", "VASP, vdW-DF-cx relaxation, 2 runs (18 atoms, 4 steps): 6.1 min (72 k-points) and 11 min (150 k-points) on 32 vCPUs (AMD EPYC).", "VASP, vdW-DF-cx single point with band energies (18 atoms, 144 k-points, bands at 609 k-points): 19 min on 32 vCPUs (AMD EPYC).", "Together these used 24 vCPU-hours."]}}